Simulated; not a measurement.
{"formula": "CaNb2O3(PO4)2", "space_group": "C2/c", "property": "Seebeck coefficient against doping and temperature", "of": {"carriers": "holes"}, "method": {"name": "Boltzmann equation at a constant relaxation time, on HSE06's bands with spin–orbit coupling, as our own script fitted them to its levels and r²SCAN's", "program": "The DFT code and BoltzTraP2 26.3.1", "known_error": "In our only tests with gaps over 1 eV in r²SCAN, on three oxides and TiCoSb, whose gaps reach 2.2 eV, it fell short of all 14 measured coefficients, typically by a third. Our checks add no k-points between the lines that a note describes, so a value can occasionally be off by several times what they show, above all where many bands cross near an edge, as in a supercell."}, "notes": ["Each mass is that of one parabolic band with as many holes and the same conductivity or Seebeck coefficient.", "The values without an axis are for grains of all orientations side by side. In so low a symmetry the axes are the conductivity's principal ones, which are found anew at each doping and temperature.", "While one sign of carrier conducts, the coefficient depends on how the relaxation time changes with energy, and not on its length. The second set of values has scattering in proportion to the density of states, which in doped crystals missed measurements by more, nearly always falling short, and sometimes had the wrong sign.", "Doping only moves the Fermi level in the static crystal's bands, which is crude at 10²¹ per cm³. Phonon drag and polarons are left out, and whether the crystal can be so doped or so heated isn't calculated.", "The remaining notes are on the crystal's structure and ground state.", "In a wide-gap oxide of Ti, V, Nb, Ta, Mo or W, the gap in r²SCAN is typically 0 to 15% below the measured edge of absorption, by our tests."], "caution": "Some of these results are doubtful; see the notes after them.", "structure": {"cell": {"a": 14.952, "b": 10.811, "c": 5.231, "beta": 93.72}, "sites": [["Ca", "4e", 0, 0.106, 0.25], ["Nb", "8f", 0.1246, 0.3804, 0.2377], ["P", "8f", 0.1476, 0.1671, 0.7452], ["O", "4e", 0, 0.3327, 0.25], ["O", "8f", 0.0842, 0.0689, 0.6342], ["O", "8f", 0.1117, 0.4751, 0.9267], ["O", "8f", 0.1191, 0.2141, 0.006], ["O", "8f", 0.1495, 0.2752, 0.5526], ["O", "8f", 0.2439, 0.1155, 0.7862]], "relaxed_in": "r²SCAN", "starting_structure": "a calculated one from the Materials Project"}, "values": {"net_doping_per_cm3": [1e+18, 1e+19, 1e+20, 1e+21], "seebeck_coefficient_microvolt_per_K": {"300 K": [650, 452, 257, 83], "600 K": [746, 548, 351, 166], "900 K": [810, 612, 415, 224]}, "seebeck_coefficient_with_scattering_by_density_of_states_microvolt_per_K": {"300 K": [595, 397, 203, 34], "600 K": [687, 489, 292, 102], "900 K": [748, 550, 352, 160]}, "seebeck_coefficient_by_axis_microvolt_per_K": {"best conducting": {"300 K": [647, 449, 254, 79], "600 K": [738, 540, 343, 158], "900 K": [804, 606, 408, 221]}, "second": {"300 K": [648, 450, 254, 85], "600 K": [761, 563, 366, 185], "900 K": [826, 628, 430, 236]}, "third": {"300 K": [663, 465, 270, 90], "600 K": [745, 547, 349, 158], "900 K": [801, 603, 405, 212]}}, "conductivity_over_relaxation_time_1e18_per_ohm_m_s": {"300 K": [0.0066, 0.066, 0.64, 4.4], "600 K": [0.0036, 0.035, 0.35, 2.8], "900 K": [0.0023, 0.023, 0.22, 2.0]}, "conductivity_over_relaxation_time_by_axis_1e18_per_ohm_m_s": {"best conducting": {"300 K": [0.011, 0.11, 1.1, 7.3], "600 K": [0.0058, 0.058, 0.56, 4.5], "900 K": [0.0036, 0.036, 0.35, 3.1]}, "second": {"300 K": [0.0055, 0.055, 0.53, 3.5], "600 K": [0.0031, 0.031, 0.3, 2.5], "900 K": [0.0021, 0.021, 0.21, 1.9]}, "third": {"300 K": [0.0031, 0.031, 0.3, 2.4], "600 K": [0.0018, 0.018, 0.17, 1.4], "900 K": [0.0011, 0.011, 0.11, 0.96]}}, "fermi_level_below_the_valence_band_top_eV": {"300 K": [-0.14, -0.08, -0.01, 0.07], "600 K": [-0.35, -0.23, -0.11, 0.03], "900 K": [-0.58, -0.4, -0.22, -0.04]}, "conductivity_mass_in_electron_masses": {"300 K": [4.2, 4.3, 4.4, 6.4], "600 K": [7.9, 7.9, 8.1, 10], "900 K": [12, 12, 13, 14]}, "seebeck_mass_in_electron_masses": {"300 K": [3.4, 3.4, 3.3, 2.9], "600 K": [3.5, 3.5, 3.5, 3.5], "900 K": [3.9, 3.9, 3.9, 3.9]}, "highest_power_factor_over_relaxation_time_1e10_W_per_m_K2_s": {"300 K": 5.0, "600 K": 7.7, "900 K": 10}, "doping_at_that_power_factor_per_cm3": {"300 K": 3e+20, "600 K": 8e+20, "900 K": 1e+21}, "seebeck_coefficient_at_that_power_factor_microvolt_per_K": {"300 K": 176, "600 K": 183, "900 K": 224}, "gap_of_these_bands_eV": 4.14}, "ground_state": {"method": "r²SCAN", "program": "dft", "energy_above_hull_meV_per_atom": 0, "magnetic_order": "none"}, "notes_on_the_results": {"notes": ["The bands are r²SCAN's, corrected by a fit to HSE06's own levels at 36 k-points. Near the edges the fit misses a point that is left out of it by about 4 meV, on average.", "The bands have a gap of 4.14 eV, against a gap of 3.11 eV in r²SCAN with spin–orbit coupling.", "Within 0.3 eV of their top, the valence bands have maxima at Γ (one valley), at a point near k = (0.81, 0.02, 0.37) (2 valleys, 0.18 eV lower) and at a point near k = (0.13, 0, −0.22) (2 valleys, 0.28 eV lower). Here k is in the reciprocal axes of the conventional cell. Valleys with a barrier of under 15 meV between them count as one. Where two bands cross, the interpolation can make the crossing look like a valley.", "The sums count the calculated bands' states within 1.2 eV of the band edges, with BoltzTraP2's limit on the Fermi function's argument (fd._FD_XMAX) set to 60. For the second set, our script finds the mean squared velocity at each energy in bins of 0.005 meV, on up to eight randomly shifted k-meshes.", "BoltzTraP2 interpolated the bands from 1,103 k-points that symmetry leaves distinct, and misses further points near the edges by about 1 meV. The crystal's lattice planes lie up to 8.8 Å apart, so each k-point near a band edge was put on a line of 16 across the zone, at right angles to those planes. As a check, the sums were repeated with lines of half as many, with other random shifts. That changes the given tables of Seebeck coefficients and conductivities by 3% or less, with a coefficient's size taken as at least 86 μV/K and at most 500.", "The highest power factor is sought among the dopings of 10¹⁷ to 10²¹ per cm³ that give the coefficient the carriers' own sign, and leave the Fermi level within 0.5 eV of the gap. At 900 K it is still rising at one of those limits."]}, "run_times": {"this_property": ["r²SCAN+SOC single point with band energies, 9 runs (32 atoms, 30 k-points): from 19 s (bands at 6 k-points) to 73 s (bands at 59 k-points) on 16 vCPUs (AMD EPYC), summing to 7.9 min.", "Gaussian-process model of a hybrid's correction to the bands, 3 runs: 3 to 6 s each on 4 vCPUs (AMD EPYC), summing to 13 s.", "HSE06+SOC single point with band energies, 5 runs (32 atoms, 12 k-points, bands at 6 k-points, light settings): 1.8 to 2.1 min each on 32 vCPUs (AMD EPYC), summing to 9.7 min.", "r²SCAN+SOC single point with band energies, 12 runs (32 atoms, 30 k-points): from 75 s (bands at 63 k-points) to 5.7 min (bands at 64 k-points) on 16 vCPUs (Intel Xeon), summing to 26 min.", "BoltzTraP2, band interpolation and Boltzmann transport, 2 runs (32 atoms, 21 bands): 23 s (1,103 irreducible k-points) and 28 s (516 irreducible k-points) on 4 vCPUs (AMD EPYC).", "BoltzTraP2, band interpolation and search for valleys (32 atoms, 21 bands, 346 irreducible k-points): 3 s on 4 vCPUs (AMD EPYC).", "Together these used 14 vCPU-hours."]}}